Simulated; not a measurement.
{"series": "CHCHO*, on the clean faces of conductors", "what_changes": "the face", "about": "These values are gathered from the members' own records, and the series may have further members that aren't given here. A pair of members is compared in the methods that have both. The methods disagree on it if two put it in opposite orders, each by more than any stated margin, and it's otherwise too close to tell if one is within that margin. Signs are counted likewise. A percentage is null where the mean size is within the margin. Agreement between methods doesn't show that they're right.", "quantities": [{"quantity": "the energy of 2 CH4(g) + H2O(g) → CHCHO* + 4 H2(g), in eV", "methods_and_checks": ["Plane-wave PAW DFT. rev-vdW-DF2 made the structures and vibrations, from starts that learned potentials proposed, and r²SCAN+rVV10, optB88-vdW and RPBE are single points on those structures. optB88-vdW is close kin to rev-vdW-DF2, so their agreement shows little, and RPBE has no dispersion, so it binds large fragments too weakly. A star marks what is adsorbed. Each fragment is alone in its cell on a clean face, where a film that grows is crowded and rough. Energies are electronic, with no zero-point energy unless they say so. Against 9 binding energies of H, O and small molecules on Ru, Rh and Ir, derived from measurements, the mean absolute error was 0.33 eV (29% of the mean size) in rev-vdW-DF2, 0.49 (43%) in r²SCAN+rVV10, 0.33 (29%) in optB88-vdW and 0.29 (25%) in RPBE. In rev-vdW-DF2, all of them were too strong. RPBE's error is mostly that of NH₃ and two alkanes, which it binds too weakly or not at all. In rev-vdW-DF2, 7 differences between them of over 0.2 eV (0.61 on average) were 25% off, and 100% had the right sign. So rev-vdW-DF2 missed our pass mark (0.2 eV and 25%, with differences under 50% off and 85% right in sign). Trends between faces are barely tested. No measured case had a halogen, a precursor or a large ligand, or was on Mo or a compound."], "members": [{"member": "Co(0001)", "rev-vdW-DF2": 2.27, "r²SCAN+rVV10": 2.35, "optB88-vdW": 2.26, "RPBE": 3.5}, {"member": "Cu(111)", "rev-vdW-DF2": 3.15, "r²SCAN+rVV10": 3.2, "optB88-vdW": 3.08, "RPBE": 4.1}, {"member": "Ir(100)", "rev-vdW-DF2": 1.52, "r²SCAN+rVV10": 1.56, "optB88-vdW": 1.53, "RPBE": 2.69}, {"member": "Ir(111)", "rev-vdW-DF2": 1.96, "r²SCAN+rVV10": 2.1, "optB88-vdW": 1.94, "RPBE": 3.01}, {"member": "Ir(211)", "rev-vdW-DF2": 1.54, "r²SCAN+rVV10": 1.69, "optB88-vdW": 1.5, "RPBE": 2.48}, {"member": "Mo(110)", "rev-vdW-DF2": 0.92, "r²SCAN+rVV10": 1.09, "optB88-vdW": 0.86, "RPBE": 2.03}, {"member": "Mo(111)", "rev-vdW-DF2": 0.95, "r²SCAN+rVV10": 1.13, "optB88-vdW": 0.86, "RPBE": 1.86}, {"member": "Mo(321)", "rev-vdW-DF2": 0.68, "r²SCAN+rVV10": 0.8, "optB88-vdW": 0.65, "RPBE": 1.73}, {"member": "Ni(111)", "rev-vdW-DF2": 2.38, "r²SCAN+rVV10": 2.48, "optB88-vdW": 2.33, "RPBE": 3.42}, {"member": "Pt(111)", "rev-vdW-DF2": 2.48, "r²SCAN+rVV10": 2.59, "optB88-vdW": 2.46, "RPBE": 3.54}, {"member": "Rh(100)", "rev-vdW-DF2": 1.76, "r²SCAN+rVV10": 1.82, "optB88-vdW": 1.74, "RPBE": 2.93}, {"member": "Rh(111)", "rev-vdW-DF2": 2.15, "r²SCAN+rVV10": 2.31, "optB88-vdW": 2.1, "RPBE": 3.18}, {"member": "Rh(211)", "rev-vdW-DF2": 1.97, "r²SCAN+rVV10": 2.16, "optB88-vdW": 1.9, "RPBE": 2.9}, {"member": "Ru(0001)", "rev-vdW-DF2": 1.77, "r²SCAN+rVV10": 1.96, "optB88-vdW": 1.74, "RPBE": 2.82}, {"member": "Ru(10-11)", "rev-vdW-DF2": 1.41, "r²SCAN+rVV10": 1.53, "optB88-vdW": 1.39, "RPBE": 2.58}, {"member": "Ru(10-15)", "rev-vdW-DF2": 1.5, "r²SCAN+rVV10": 1.6, "optB88-vdW": 1.5, "RPBE": 2.74}, {"member": "W(110)", "rev-vdW-DF2": 0.74, "r²SCAN+rVV10": 0.76, "optB88-vdW": 0.8, "RPBE": 1.86}], "agreement": {"margin": 0.05, "all methods but RPBE": {"on_each_member's_sign": {"agree": 17, "disagree": 0}, "on_each_pair's_order": {"agree": 127, "disagree": 0, "too_close_to_tell": 9}}, "all methods": {"on_each_member's_sign": {"agree": 17, "disagree": 0}, "on_each_pair's_order": {"agree": 122, "disagree": 6, "too_close_to_tell": 8}}, "r²SCAN+rVV10 against rev-vdW-DF2": {"on_each_member's_sign": {"agree": 17, "disagree": 0}, "on_each_pair's_order": {"agree": 127, "disagree": 0, "too_close_to_tell": 9}, "mean_difference": 0.116, "mean_absolute_difference_as_percent_of_the_mean_size": 6.8, "mean_absolute_difference_in_changes_between_members_as_percent_of_their_mean_size": 8.1}, "optB88-vdW against rev-vdW-DF2": {"on_each_member's_sign": {"agree": 17, "disagree": 0}, "on_each_pair's_order": {"agree": 130, "disagree": 0, "too_close_to_tell": 6}, "mean_difference": -0.03, "mean_absolute_difference_as_percent_of_the_mean_size": 2.2, "mean_absolute_difference_in_changes_between_members_as_percent_of_their_mean_size": 5.1}, "RPBE against rev-vdW-DF2": {"on_each_member's_sign": {"agree": 17, "disagree": 0}, "on_each_pair's_order": {"agree": 125, "disagree": 2, "too_close_to_tell": 9}, "mean_difference": 1.07, "mean_absolute_difference_as_percent_of_the_mean_size": 62.5, "mean_absolute_difference_in_changes_between_members_as_percent_of_their_mean_size": 15.4}}}]}